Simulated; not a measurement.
{"material": "amorphous Sm₀.₉Zr₀.₁O₁.₅₅ on 4H-SiC", "family": "amorphous insulators on GaN and silicon carbide", "design": {"channel": "4H-SiC", "host": "Sm", "guest": "Zr", "share": 0.1, "nitrogen": 0}, "what": "one periodic stack of partly crystallised Sm₀.₉Zr₀.₁O₁.₅₅ and 4H-SiC(0001), with two interfaces", "formula": "Sm32Zr3C120H24O66Si120", "method": "Quenched from the melt with the learned potential PET-MAD, and partly relaxed in r²SCAN (our DFT code) with the channel's inner planes held. The barriers use this stack's line-up, HSE06 edges for the channel, and dielectric-dependent PBE0 edges for the vibrating glass. The channel is two mirrored halves, whose backs are capped with hydrogen and face each other across a gap.", "check_against_measurements": {"summary": "Barriers for holes were compared with 18 photoemission values from three groups, mostly of simple oxides on GaN. A change of insulator within one group's values was 0.63 eV off, against 1.03 eV for predicting no change, but among the metal oxides alone it was hardly better than predicting no change. Barriers for electrons failed the same check (1.6 eV off, no better than no change), and oxynitrides, the interface's own dipole and the other properties are unchecked.", "properties": {"barrier for holes": {"bar": "missed, with an error in a change of 0.63 eV, where 0.5 was allowed and predicting no change gives 1.03", "least_change_taken_as_resolved": "0.65 eV"}}, "failed": {"barrier for electrons": "an error in a change of 1.63 eV, against a bar of 0.50 and 1.60 for predicting no change"}}, "known_limit": "Against 12 measured cases on GaN and SiC, ten of this method's conduction edges were within about 0.8 eV, as often high as low. MgO's was about 3 eV too low, and that of an oxide of Al and Ti 1.5 eV too high. So a change in the barrier for electrons between insulators was no better than predicting none. Where our DFT code holds a lanthanide's 4f shell in the core, it uses pslibrary's PAW files with an added f projector. That projector was set by agreement with VASP, so a repeat in VASP isn't wholly independent.", "caveats": ["The learned potential treated Sm as Y. DFT has Sm with its 4f shell in the core, so the edges leave out any 4f levels.", "By our own rule, a cell is partly crystallised if its cations' strongest Bragg peak is over half a perfect crystal's. Glassy ones have 0.15 to 0.4 of it, and some lie between.", "The hybrid's gaps of these glasses can miss those of real films by about 2 eV either way. Silica's is 9.9 eV against a measured 8.9 (Afanas'ev and Stesmans, 2000), and MgO's barriers on GaN are 2.3 eV for holes and 0.1 for electrons, against a measured 1.2 and 2.8 (Supardan and colleagues, 2019)."], "caution": "Some of these results are doubtful; see the notes after them.", "quench_ps": 13.8, "partly_crystallised": true, "strongest_bragg_peak_of_the_cations": 0.611, "barriers_ev": {"electrons": -0.766, "holes": 2.902}, "r2scan_gap_at_one_k_point_ev": 1.872, "largest_force_left_ev_angstrom": 0.162, "structure_from_learned_potential": {"lattice_angstrom": [[9.228, 5.328, 0.0], [-9.228, 5.328, 0.0], [0.0, 0.0, 44.97]], "sites_fractional": [["Si", 0.004, 0.505, 0.6101], ["Si", 0.1646, 0.8346, 0.609], ["Si", 0.9915, 0.9914, 0.6088], ["Si", 0.167, 0.3389, 0.6094], ["Si", 0.3332, 0.6704, 0.6098], ["Si", 0.32, 0.1604, 0.6093], ["Si", 0.4979, 0.4957, 0.6102], ["Si", 0.6635, 0.8343, 0.6109], ["Si", 0.4979, 0.0073, 0.6099], ["Si", 0.6682, 0.3333, 0.6084], ["Si", 0.8304, 0.6638, 0.609], ["Si", 0.8341, 0.1667, 0.6118], ["C", 0.1678, 0.6687, 0.5951], ["C", 0.3304, 0.0012, 0.595], ["C", 0.1579, 0.1654, 0.5956], ["C", 0.3351, 0.5029, 0.5958], ["C", 0.4994, 0.8376, 0.5966], ["C", 0.4957, 0.3286, 0.5961], ["C", 0.6633, 0.666, 0.5965], ["C", 0.8292, 0.9986, 0.5959], ["C", 0.6689, 0.1677, 0.5956], ["C", 0.8343, 0.5005, 0.5952], ["C", 0.996, 0.8298, 0.5947], ["C", 0.9987, 0.3349, 0.5964], ["Si", 0.1669, 0.6669, 0.5535], ["Si", 0.3331, 0.0003, 0.5534], ["Si", 0.1648, 0.1664, 0.5535], ["Si", 0.3338, 0.5006, 0.5536], ["Si", 0.5, 0.8343, 0.554], ["Si", 0.499, 0.3323, 0.5537], ["Si", 0.6658, 0.6667, 0.5539], ["Si", 0.8323, 0.9999, 0.5538], ["Si", 0.6674, 0.1667, 0.5537], ["Si", 0.8339, 0.5002, 0.5534], ["Si", 0.9992, 0.8326, 0.5532], ["Si", 0.9993, 0.3333, 0.554], ["C", 0.1667, 0.5, 0.5395], ["C", 0.3333, 0.8333, 0.5395], ["C", 0.1667, 1.0, 0.5395], ["C", 0.3333, 0.3333, 0.5395], ["C", 0.5, 0.6667, 0.5395], ["C", 0.5, 0.1667, 0.5395], ["C", 0.6667, 0.5, 0.5395], ["C", 0.8333, 0.8333, 0.5395], ["C", 0.6667, 1.0, 0.5395], ["C", 0.8333, 0.3333, 0.5395], ["C", 0.0, 0.6667, 0.5395], ["C", 0.0, 0.1667, 0.5395], ["Si", 0.1667, 0.5, 0.4974], ["Si", 0.3333, 0.8333, 0.4974], ["Si", 0.1667, 1.0, 0.4974], ["Si", 0.3333, 0.3333, 0.4974], ["Si", 0.5, 0.6667, 0.4974], ["Si", 0.5, 0.1667, 0.4974], ["Si", 0.6667, 0.5, 0.4974], ["Si", 0.8333, 0.8333, 0.4974], ["Si", 0.6667, 1.0, 0.4974], ["Si", 0.8333, 0.3333, 0.4974], ["Si", 0.0, 0.6667, 0.4974], ["Si", 0.0, 0.1667, 0.4974], ["C", 0.1667, 0.6667, 0.4834], ["C", 0.3333, 0.0, 0.4834], ["C", 0.1667, 0.1667, 0.4834], ["C", 0.3333, 0.5, 0.4834], ["C", 0.5, 0.8333, 0.4834], ["C", 0.5, 0.3333, 0.4834], ["C", 0.6667, 0.6667, 0.4834], ["C", 0.8333, 0.0, 0.4834], ["C", 0.6667, 0.1667, 0.4834], ["C", 0.8333, 0.5, 0.4834], ["C", 0.0, 0.8333, 0.4834], ["C", 0.0, 0.3333, 0.4834], ["Si", 0.1667, 0.6667, 0.4414], ["Si", 0.3333, 0.0, 0.4414], ["Si", 0.1667, 0.1667, 0.4414], ["Si", 0.3333, 0.5, 0.4414], ["Si", 0.5, 0.8333, 0.4414], ["Si", 0.5, 0.3333, 0.4414], ["Si", 0.6667, 0.6667, 0.4414], ["Si", 0.8333, 0.0, 0.4414], ["Si", 0.6667, 0.1667, 0.4414], ["Si", 0.8333, 0.5, 0.4414], ["Si", 0.0, 0.8333, 0.4414], ["Si", 0.0, 0.3333, 0.4414], ["C", 1.0, 0.5, 0.4275], ["C", 0.1667, 0.8333, 0.4275], ["C", 0.0, 0.0, 0.4275], ["C", 0.1667, 0.3333, 0.4275], ["C", 0.3333, 0.6667, 0.4275], ["C", 0.3333, 0.1667, 0.4275], ["C", 0.5, 0.5, 0.4275], ["C", 0.6667, 0.8333, 0.4275], ["C", 0.5, 1.0, 0.4275], ["C", 0.6667, 0.3333, 0.4275], ["C", 0.8333, 0.6667, 0.4275], ["C", 0.8333, 0.1667, 0.4275], ["Si", 1.0, 0.5, 0.3854], ["Si", 0.1667, 0.8333, 0.3854], ["Si", 0.0, 0.0, 0.3854], ["Si", 0.1667, 0.3333, 0.3854], ["Si", 0.3333, 0.6667, 0.3854], ["Si", 0.3333, 0.1667, 0.3854], ["Si", 0.5, 0.5, 0.3854], ["Si", 0.6667, 0.8333, 0.3854], ["Si", 0.5, 1.0, 0.3854], ["Si", 0.6667, 0.3333, 0.3854], ["Si", 0.8333, 0.6667, 0.3854], ["Si", 0.8333, 0.1667, 0.3854], ["C", 0.1667, 0.6667, 0.3714], ["C", 0.3333, 0.0, 0.3714], ["C", 0.1667, 0.1667, 0.3714], ["C", 0.3333, 0.5, 0.3714], ["C", 0.5, 0.8333, 0.3714], ["C", 0.5, 0.3333, 0.3714], ["C", 0.6667, 0.6667, 0.3714], ["C", 0.8333, 0.0, 0.3714], ["C", 0.6667, 0.1667, 0.3714], ["C", 0.8333, 0.5, 0.3714], ["C", 0.0, 0.8333, 0.3714], ["C", 0.0, 0.3333, 0.3714], ["H", 0.1667, 0.6667, 0.3476], ["H", 0.3333, 0.0, 0.3476], ["H", 0.1667, 0.1667, 0.3476], ["H", 0.3333, 0.5, 0.3476], ["H", 0.5, 0.8333, 0.3476], ["H", 0.5, 0.3333, 0.3476], ["H", 0.6667, 0.6667, 0.3476], ["H", 0.8333, 0.0, 0.3476], ["H", 0.6667, 0.1667, 0.3476], ["H", 0.8333, 0.5, 0.3476], ["H", 0.0, 0.8333, 0.3476], ["H", 0.0, 0.3333, 0.3476], ["Si", 0.9978, 0.4964, 0.9988], ["Si", 0.1662, 0.8359, 0.9991], ["Si", 0.0038, 0.0098, 0.0002], ["Si", 0.1713, 0.3365, 0.0001], ["Si", 0.3337, 0.6697, 0.9975], ["Si", 0.3341, 0.1668, 1.0], ["Si", 0.5019, 0.5007, 0.0009], ["Si", 0.6715, 0.8331, 0.0003], ["Si", 0.4991, 0.0056, 0.0008], ["Si", 0.6621, 0.3337, 0.0001], ["Si", 0.8349, 0.6688, 0.0], ["Si", 0.8268, 0.1639, 0.9998], ["C", 0.1657, 0.6663, 0.0126], ["C", 0.3315, 0.9998, 0.0145], ["C", 0.1703, 0.1709, 0.0143], ["C", 0.3355, 0.505, 0.0134], ["C", 0.5017, 0.8356, 0.0122], ["C", 0.4984, 0.3337, 0.0148], ["C", 0.6684, 0.6669, 0.0145], ["C", 0.8336, 0.0018, 0.0143], ["C", 0.6659, 0.1699, 0.0146], ["C", 0.833, 0.5003, 0.0131], ["C", 0.0002, 0.8378, 0.0133], ["C", 0.9989, 0.3308, 0.0129], ["Si", 0.1667, 0.6665, 0.0552], ["Si", 0.3327, 0.9998, 0.0561], ["Si", 0.1674, 0.1674, 0.0561], ["Si", 0.3335, 0.5012, 0.0557], ["Si", 0.4999, 0.8333, 0.0553], ["Si", 0.4996, 0.3332, 0.0563], ["Si", 0.6672, 0.6668, 0.0562], ["Si", 0.8334, 0.0003, 0.0561], ["Si", 0.6667, 0.1674, 0.0562], ["Si", 0.8334, 0.5001, 0.0556], ["Si", 0.0001, 0.8342, 0.0556], ["Si", 0.9997, 0.3328, 0.0555], ["C", 0.1667, 0.5, 0.0699], ["C", 0.3333, 0.8333, 0.0699], ["C", 0.1667, 1.0, 0.0699], ["C", 0.3333, 0.3333, 0.0699], ["C", 0.5, 0.6667, 0.0699], ["C", 0.5, 0.1667, 0.0699], ["C", 0.6667, 0.5, 0.0699], ["C", 0.8333, 0.8333, 0.0699], ["C", 0.6667, 1.0, 0.0699], ["C", 0.8333, 0.3333, 0.0699], ["C", 0.0, 0.6667, 0.0699], ["C", 0.0, 0.1667, 0.0699], ["Si", 0.1667, 0.5, 0.112], ["Si", 0.3333, 0.8333, 0.112], ["Si", 0.1667, 1.0, 0.112], ["Si", 0.3333, 0.3333, 0.112], ["Si", 0.5, 0.6667, 0.112], ["Si", 0.5, 0.1667, 0.112], ["Si", 0.6667, 0.5, 0.112], ["Si", 0.8333, 0.8333, 0.112], ["Si", 0.6667, 1.0, 0.112], ["Si", 0.8333, 0.3333, 0.112], ["Si", 0.0, 0.6667, 0.112], ["Si", 0.0, 0.1667, 0.112], ["C", 0.1667, 0.6667, 0.126], ["C", 0.3333, 0.0, 0.126], ["C", 0.1667, 0.1667, 0.126], ["C", 0.3333, 0.5, 0.126], ["C", 0.5, 0.8333, 0.126], ["C", 0.5, 0.3333, 0.126], ["C", 0.6667, 0.6667, 0.126], ["C", 0.8333, 0.0, 0.126], ["C", 0.6667, 0.1667, 0.126], ["C", 0.8333, 0.5, 0.126], ["C", 0.0, 0.8333, 0.126], ["C", 0.0, 0.3333, 0.126], ["Si", 0.1667, 0.6667, 0.168], ["Si", 0.3333, 0.0, 0.168], ["Si", 0.1667, 0.1667, 0.168], ["Si", 0.3333, 0.5, 0.168], ["Si", 0.5, 0.8333, 0.168], ["Si", 0.5, 0.3333, 0.168], ["Si", 0.6667, 0.6667, 0.168], ["Si", 0.8333, 0.0, 0.168], ["Si", 0.6667, 0.1667, 0.168], ["Si", 0.8333, 0.5, 0.168], ["Si", 0.0, 0.8333, 0.168], ["Si", 0.0, 0.3333, 0.168], ["C", 1.0, 0.5, 0.1818], ["C", 0.1667, 0.8333, 0.1818], ["C", 0.0, 0.0, 0.1818], ["C", 0.1667, 0.3333, 0.1818], ["C", 0.3333, 0.6667, 0.1818], ["C", 0.3333, 0.1667, 0.1818], ["C", 0.5, 0.5, 0.1818], ["C", 0.6667, 0.8333, 0.1818], ["C", 0.5, 1.0, 0.1818], ["C", 0.6667, 0.3333, 0.1818], ["C", 0.8333, 0.6667, 0.1818], ["C", 0.8333, 0.1667, 0.1818], ["Si", 1.0, 0.5, 0.224], ["Si", 0.1667, 0.8333, 0.224], ["Si", 0.0, 0.0, 0.224], ["Si", 0.1667, 0.3333, 0.224], ["Si", 0.3333, 0.6667, 0.224], ["Si", 0.3333, 0.1667, 0.224], ["Si", 0.5, 0.5, 0.224], ["Si", 0.6667, 0.8333, 0.224], ["Si", 0.5, 1.0, 0.224], ["Si", 0.6667, 0.3333, 0.224], ["Si", 0.8333, 0.6667, 0.224], ["Si", 0.8333, 0.1667, 0.224], ["C", 0.1667, 0.6667, 0.238], ["C", 0.3333, 0.0, 0.238], ["C", 0.1667, 0.1667, 0.238], ["C", 0.3333, 0.5, 0.238], ["C", 0.5, 0.8333, 0.238], ["C", 0.5, 0.3333, 0.238], ["C", 0.6667, 0.6667, 0.238], ["C", 0.8333, 0.0, 0.238], ["C", 0.6667, 0.1667, 0.238], ["C", 0.8333, 0.5, 0.238], ["C", 0.0, 0.8333, 0.238], ["C", 0.0, 0.3333, 0.238], ["H", 0.1667, 0.6667, 0.2618], ["H", 0.3333, 0.0, 0.2618], ["H", 0.1667, 0.1667, 0.2618], ["H", 0.3333, 0.5, 0.2618], ["H", 0.5, 0.8333, 0.2618], ["H", 0.5, 0.3333, 0.2618], ["H", 0.6667, 0.6667, 0.2618], ["H", 0.8333, 0.0, 0.2618], ["H", 0.6667, 0.1667, 0.2618], ["H", 0.8333, 0.5, 0.2618], ["H", 0.0, 0.8333, 0.2618], ["H", 0.0, 0.3333, 0.2618], ["Zr", 0.4862, 0.1803, 0.9331], ["O", 0.5084, 0.5016, 0.9646], ["O", 0.1588, 0.4974, 0.9105], ["O", 0.7025, 0.349, 0.8009], ["Sm", 0.1432, 0.5035, 0.7495], ["O", 0.576, 0.6601, 0.8099], ["O", 0.6881, 0.8329, 0.9637], ["Sm", 0.8107, 0.7998, 0.6783], ["O", 0.6304, 0.8687, 0.7562], ["O", 0.5764, 0.6543, 0.7039], ["Sm", 0.1439, 0.4679, 0.8622], ["O", 0.5025, 0.0295, 0.6459], ["O", 0.9767, 0.7313, 0.8037], ["O", 0.177, 0.3527, 0.6459], ["Sm", 0.0066, 0.7856, 0.7505], ["O", 0.4432, 0.9387, 0.8059], ["O", 0.5768, 0.6419, 0.9091], ["Sm", 0.4305, 0.937, 0.8621], ["O", 0.9682, 0.7087, 0.7027], ["O", 0.3336, 0.6976, 0.852], ["O", 0.4905, 0.1829, 0.8537], ["Sm", 0.7255, 0.3682, 0.8623], ["O", 0.844, 0.2589, 0.8532], ["O", 0.7412, 0.595, 0.8525], ["O", 0.3573, 0.4503, 0.8541], ["O", 0.2944, 0.208, 0.8103], ["O", 0.6749, 0.3411, 0.6449], ["O", 0.1987, 0.8777, 0.8511], ["O", 0.6432, 0.3313, 0.9637], ["O", 0.8431, 0.0678, 0.7956], ["Sm", 0.3559, 0.5265, 0.6779], ["O", 0.374, 0.6169, 0.7626], ["O", 0.8366, 0.1579, 0.6483], ["O", 0.9581, 0.9349, 0.847], ["O", 0.1914, 0.7473, 0.7595], ["Sm", 0.6787, 0.2919, 0.7448], ["O", 0.8866, 0.014, 0.7015], ["O", 0.3335, 0.6718, 0.6465], ["O", 0.8211, 0.6541, 0.6458], ["Sm", 0.0828, 0.1597, 0.6716], ["Sm", 0.291, 0.2348, 0.8684], ["Sm", 0.6221, 0.885, 0.8058], ["Sm", 0.2042, 0.7322, 0.6782], ["O", 0.6592, 0.3808, 0.7049], ["Zr", 0.5677, 0.6459, 0.7478], ["O", 0.6384, 0.9072, 0.8551], ["O", 0.3322, 0.6691, 0.9602], ["O", 0.7716, 0.6842, 0.7583], ["Sm", 0.4349, 0.9057, 0.7461], ["O", 0.4445, 0.1276, 0.7555], ["O", 0.0994, 0.2276, 0.8914], ["O", 0.4892, 0.4332, 0.767], ["Sm", 0.8471, 0.5025, 0.6747], ["O", 0.1363, 0.5062, 0.8045], ["O", 0.8279, 0.0191, 0.9123], ["O", 0.1826, 0.343, 0.9635], ["O", 0.963, 0.7412, 0.9047], ["Sm", 0.3564, 0.4991, 0.9319], ["O", 0.4132, 0.3076, 0.9107], ["Sm", 0.4698, 0.1653, 0.8056], ["O", 0.3424, 0.1617, 0.964], ["Zr", 0.979, 0.7533, 0.8595], ["Sm", 0.6225, 0.9558, 0.9361], ["O", 0.1643, 0.8401, 0.6444], ["O", 0.4108, 0.8646, 0.7007], ["O", 0.8084, 0.1505, 0.9633], ["Sm", 0.8874, 0.8655, 0.9348], ["Sm", 0.6356, 0.0012, 0.6766], ["O", 0.4745, 0.0074, 0.9081], ["Sm", 0.1177, 0.6618, 0.9339], ["O", 0.0098, 0.0336, 0.9639], ["Sm", 0.0561, 0.0663, 0.805], ["Sm", 0.8868, 0.0829, 0.8654], ["Sm", 0.2926, 0.226, 0.7467], ["Sm", 0.7353, 0.58, 0.8022], ["O", 0.0147, 0.5209, 0.6464], ["O", 0.5049, 0.0255, 0.9646], ["O", 0.1606, 0.833, 0.9631], ["Sm", 0.4806, 0.2864, 0.6708], ["O", 0.1585, 0.3063, 0.766], ["O", 0.0834, 0.0134, 0.7577], ["O", 0.2918, 0.1531, 0.6454], ["O", 0.0767, 0.2519, 0.8314], ["O", 0.9929, 0.4844, 0.9622], ["Sm", 0.5552, 0.6625, 0.8614], ["Sm", 0.1899, 0.7299, 0.8119], ["O", 0.9767, 0.9696, 0.6453], ["O", 0.9975, 0.5706, 0.8541], ["Sm", 0.3232, 0.4441, 0.8019], ["O", 0.4921, 0.4779, 0.647], ["O", 0.8986, 0.3219, 0.7557], ["Sm", 0.8429, 0.0807, 0.7442], ["O", 0.8326, 0.6701, 0.9631], ["O", 0.6807, 0.3384, 0.9081], ["Sm", 0.0007, 0.2533, 0.9338], ["O", 0.1809, 0.5337, 0.7029], ["Sm", 0.9217, 0.3054, 0.806], ["O", 0.2965, 0.2883, 0.7001], ["O", 0.6643, 0.8371, 0.6481], ["O", 0.6668, 0.1009, 0.7238], ["Sm", 0.6719, 0.5138, 0.9315]]}, "structure_after_r2scan": {"lattice_angstrom": [[9.228, 5.328, 0.0], [-9.228, 5.328, 0.0], [0.0, 0.0, 44.97]], "sites_fractional": [["Si", 0.0069, 0.5057, 0.6078], ["Si", 0.1651, 0.836, 0.6077], ["Si", 0.9923, 0.99, 0.608], ["Si", 0.1704, 0.3421, 0.6083], ["Si", 0.3337, 0.6702, 0.6078], ["Si", 0.3217, 0.1602, 0.6091], ["Si", 0.4995, 0.4999, 0.609], ["Si", 0.6645, 0.833, 0.6101], ["Si", 0.4976, 0.0039, 0.6098], ["Si", 0.6704, 0.3328, 0.6078], ["Si", 0.8325, 0.6607, 0.6084], ["Si", 0.8371, 0.1687, 0.6105], ["C", 0.1694, 0.6709, 0.5938], ["C", 0.3325, 0.002, 0.5946], ["C", 0.1595, 0.1657, 0.5956], ["C", 0.3367, 0.504, 0.5945], ["C", 0.501, 0.837, 0.5958], ["C", 0.4973, 0.3303, 0.5964], ["C", 0.6665, 0.6666, 0.596], ["C", 0.8303, 0.9989, 0.5956], ["C", 0.6686, 0.166, 0.5956], ["C", 0.8353, 0.4987, 0.5942], ["C", 0.996, 0.8287, 0.594], ["C", 0.001, 0.3353, 0.5953], ["Si", 0.1672, 0.6676, 0.5527], ["Si", 0.3336, 0.0005, 0.5532], ["Si", 0.1649, 0.1663, 0.5535], ["Si", 0.3341, 0.5008, 0.553], ["Si", 0.5005, 0.8344, 0.5536], ["Si", 0.4991, 0.3323, 0.5537], ["Si", 0.6666, 0.667, 0.5536], ["Si", 0.8323, 0.9998, 0.5536], ["Si", 0.6672, 0.1661, 0.5536], ["Si", 0.834, 0.4998, 0.5529], ["Si", 0.9989, 0.8321, 0.5528], ["Si", 0.9996, 0.3331, 0.5534], ["C", 0.1667, 0.5, 0.5395], ["C", 0.3333, 0.8333, 0.5395], ["C", 0.1667, 1.0, 0.5395], ["C", 0.3333, 0.3333, 0.5395], ["C", 0.5, 0.6667, 0.5395], ["C", 0.5, 0.1667, 0.5395], ["C", 0.6667, 0.5, 0.5395], ["C", 0.8333, 0.8333, 0.5395], ["C", 0.6667, 1.0, 0.5395], ["C", 0.8333, 0.3333, 0.5395], ["C", 0.0, 0.6667, 0.5395], ["C", 0.0, 0.1667, 0.5395], ["Si", 0.1667, 0.5, 0.4974], ["Si", 0.3333, 0.8333, 0.4974], ["Si", 0.1667, 1.0, 0.4974], ["Si", 0.3333, 0.3333, 0.4974], ["Si", 0.5, 0.6667, 0.4974], ["Si", 0.5, 0.1667, 0.4974], ["Si", 0.6667, 0.5, 0.4974], ["Si", 0.8333, 0.8333, 0.4974], ["Si", 0.6667, 1.0, 0.4974], ["Si", 0.8333, 0.3333, 0.4974], ["Si", 0.0, 0.6667, 0.4974], ["Si", 0.0, 0.1667, 0.4974], ["C", 0.1667, 0.6667, 0.4834], ["C", 0.3333, 0.0, 0.4834], ["C", 0.1667, 0.1667, 0.4834], ["C", 0.3333, 0.5, 0.4834], ["C", 0.5, 0.8333, 0.4834], ["C", 0.5, 0.3333, 0.4834], ["C", 0.6667, 0.6667, 0.4834], ["C", 0.8333, 0.0, 0.4834], ["C", 0.6667, 0.1667, 0.4834], ["C", 0.8333, 0.5, 0.4834], ["C", 0.0, 0.8333, 0.4834], ["C", 0.0, 0.3333, 0.4834], ["Si", 0.1667, 0.6667, 0.4414], ["Si", 0.3333, 0.0, 0.4414], ["Si", 0.1667, 0.1667, 0.4414], ["Si", 0.3333, 0.5, 0.4414], ["Si", 0.5, 0.8333, 0.4414], ["Si", 0.5, 0.3333, 0.4414], ["Si", 0.6667, 0.6667, 0.4414], ["Si", 0.8333, 0.0, 0.4414], ["Si", 0.6667, 0.1667, 0.4414], ["Si", 0.8333, 0.5, 0.4414], ["Si", 0.0, 0.8333, 0.4414], ["Si", 0.0, 0.3333, 0.4414], ["C", 1.0, 0.5, 0.4275], ["C", 0.1667, 0.8333, 0.4275], ["C", 0.0, 0.0, 0.4275], ["C", 0.1667, 0.3333, 0.4275], ["C", 0.3333, 0.6667, 0.4275], ["C", 0.3333, 0.1667, 0.4275], ["C", 0.5, 0.5, 0.4275], ["C", 0.6667, 0.8333, 0.4275], ["C", 0.5, 1.0, 0.4275], ["C", 0.6667, 0.3333, 0.4275], ["C", 0.8333, 0.6667, 0.4275], ["C", 0.8333, 0.1667, 0.4275], ["Si", 1.0, 0.5, 0.3854], ["Si", 0.1667, 0.8333, 0.3854], ["Si", 0.0, 0.0, 0.3854], ["Si", 0.1667, 0.3333, 0.3854], ["Si", 0.3333, 0.6667, 0.3854], ["Si", 0.3333, 0.1667, 0.3854], ["Si", 0.5, 0.5, 0.3854], ["Si", 0.6667, 0.8333, 0.3854], ["Si", 0.5, 1.0, 0.3854], ["Si", 0.6667, 0.3333, 0.3854], ["Si", 0.8333, 0.6667, 0.3854], ["Si", 0.8333, 0.1667, 0.3854], ["C", 0.1667, 0.6667, 0.3714], ["C", 0.3333, 0.0, 0.3714], ["C", 0.1667, 0.1667, 0.3714], ["C", 0.3333, 0.5, 0.3714], ["C", 0.5, 0.8333, 0.3714], ["C", 0.5, 0.3333, 0.3714], ["C", 0.6667, 0.6667, 0.3714], ["C", 0.8333, 0.0, 0.3714], ["C", 0.6667, 0.1667, 0.3714], ["C", 0.8333, 0.5, 0.3714], ["C", 0.0, 0.8333, 0.3714], ["C", 0.0, 0.3333, 0.3714], ["H", 0.1667, 0.6667, 0.3476], ["H", 0.3333, 0.0, 0.3476], ["H", 0.1667, 0.1667, 0.3476], ["H", 0.3333, 0.5, 0.3476], ["H", 0.5, 0.8333, 0.3476], ["H", 0.5, 0.3333, 0.3476], ["H", 0.6667, 0.6667, 0.3476], ["H", 0.8333, 0.0, 0.3476], ["H", 0.6667, 0.1667, 0.3476], ["H", 0.8333, 0.5, 0.3476], ["H", 0.0, 0.8333, 0.3476], ["H", 0.0, 0.3333, 0.3476], ["Si", 0.9964, 0.4933, 0.9991], ["Si", 0.1636, 0.8384, 0.9993], ["Si", 0.0042, 0.0122, 0.0018], ["Si", 0.169, 0.3346, 0.0011], ["Si", 0.3381, 0.6696, 0.9978], ["Si", 0.335, 0.1664, 0.0003], ["Si", 0.5014, 0.498, 0.0011], ["Si", 0.6769, 0.8311, 0.0022], ["Si", 0.4995, 0.0022, 0.0018], ["Si", 0.6619, 0.3309, 0.0015], ["Si", 0.8336, 0.6648, 0.0012], ["Si", 0.8228, 0.1587, 0.0012], ["C", 0.1665, 0.6669, 0.0115], ["C", 0.3314, 0.9985, 0.0145], ["C", 0.1725, 0.1714, 0.0151], ["C", 0.3353, 0.5034, 0.0135], ["C", 0.5048, 0.8343, 0.0128], ["C", 0.4983, 0.3323, 0.0153], ["C", 0.6673, 0.6622, 0.0154], ["C", 0.8344, 0.0011, 0.016], ["C", 0.6638, 0.1672, 0.0156], ["C", 0.8334, 0.4977, 0.0138], ["C", 0.9981, 0.8371, 0.0138], ["C", 0.9971, 0.3286, 0.0135], ["Si", 0.1668, 0.6666, 0.0549], ["Si", 0.3327, 0.9997, 0.0561], ["Si", 0.1682, 0.1676, 0.0564], ["Si", 0.3337, 0.5009, 0.0557], ["Si", 0.5006, 0.8331, 0.0556], ["Si", 0.4993, 0.3328, 0.0565], ["Si", 0.6667, 0.6655, 0.0567], ["Si", 0.8336, 0.0003, 0.0569], ["Si", 0.6661, 0.167, 0.0567], ["Si", 0.8333, 0.4993, 0.056], ["Si", 0.9996, 0.8341, 0.0559], ["Si", 0.9991, 0.3322, 0.0558], ["C", 0.1667, 0.5, 0.0699], ["C", 0.3333, 0.8333, 0.0699], ["C", 0.1667, 1.0, 0.0699], ["C", 0.3333, 0.3333, 0.0699], ["C", 0.5, 0.6667, 0.0699], ["C", 0.5, 0.1667, 0.0699], ["C", 0.6667, 0.5, 0.0699], ["C", 0.8333, 0.8333, 0.0699], ["C", 0.6667, 1.0, 0.0699], ["C", 0.8333, 0.3333, 0.0699], ["C", 0.0, 0.6667, 0.0699], ["C", 0.0, 0.1667, 0.0699], ["Si", 0.1667, 0.5, 0.112], ["Si", 0.3333, 0.8333, 0.112], ["Si", 0.1667, 1.0, 0.112], ["Si", 0.3333, 0.3333, 0.112], ["Si", 0.5, 0.6667, 0.112], ["Si", 0.5, 0.1667, 0.112], ["Si", 0.6667, 0.5, 0.112], ["Si", 0.8333, 0.8333, 0.112], ["Si", 0.6667, 1.0, 0.112], ["Si", 0.8333, 0.3333, 0.112], ["Si", 0.0, 0.6667, 0.112], ["Si", 0.0, 0.1667, 0.112], ["C", 0.1667, 0.6667, 0.126], ["C", 0.3333, 0.0, 0.126], ["C", 0.1667, 0.1667, 0.126], ["C", 0.3333, 0.5, 0.126], ["C", 0.5, 0.8333, 0.126], ["C", 0.5, 0.3333, 0.126], ["C", 0.6667, 0.6667, 0.126], ["C", 0.8333, 0.0, 0.126], ["C", 0.6667, 0.1667, 0.126], ["C", 0.8333, 0.5, 0.126], ["C", 0.0, 0.8333, 0.126], ["C", 0.0, 0.3333, 0.126], ["Si", 0.1667, 0.6667, 0.168], ["Si", 0.3333, 0.0, 0.168], ["Si", 0.1667, 0.1667, 0.168], ["Si", 0.3333, 0.5, 0.168], ["Si", 0.5, 0.8333, 0.168], ["Si", 0.5, 0.3333, 0.168], ["Si", 0.6667, 0.6667, 0.168], ["Si", 0.8333, 0.0, 0.168], ["Si", 0.6667, 0.1667, 0.168], ["Si", 0.8333, 0.5, 0.168], ["Si", 0.0, 0.8333, 0.168], ["Si", 0.0, 0.3333, 0.168], ["C", 1.0, 0.5, 0.1818], ["C", 0.1667, 0.8333, 0.1818], ["C", 0.0, 0.0, 0.1818], ["C", 0.1667, 0.3333, 0.1818], ["C", 0.3333, 0.6667, 0.1818], ["C", 0.3333, 0.1667, 0.1818], ["C", 0.5, 0.5, 0.1818], ["C", 0.6667, 0.8333, 0.1818], ["C", 0.5, 1.0, 0.1818], ["C", 0.6667, 0.3333, 0.1818], ["C", 0.8333, 0.6667, 0.1818], ["C", 0.8333, 0.1667, 0.1818], ["Si", 1.0, 0.5, 0.224], ["Si", 0.1667, 0.8333, 0.224], ["Si", 0.0, 0.0, 0.224], ["Si", 0.1667, 0.3333, 0.224], ["Si", 0.3333, 0.6667, 0.224], ["Si", 0.3333, 0.1667, 0.224], ["Si", 0.5, 0.5, 0.224], ["Si", 0.6667, 0.8333, 0.224], ["Si", 0.5, 1.0, 0.224], ["Si", 0.6667, 0.3333, 0.224], ["Si", 0.8333, 0.6667, 0.224], ["Si", 0.8333, 0.1667, 0.224], ["C", 0.1667, 0.6667, 0.238], ["C", 0.3333, 0.0, 0.238], ["C", 0.1667, 0.1667, 0.238], ["C", 0.3333, 0.5, 0.238], ["C", 0.5, 0.8333, 0.238], ["C", 0.5, 0.3333, 0.238], ["C", 0.6667, 0.6667, 0.238], ["C", 0.8333, 0.0, 0.238], ["C", 0.6667, 0.1667, 0.238], ["C", 0.8333, 0.5, 0.238], ["C", 0.0, 0.8333, 0.238], ["C", 0.0, 0.3333, 0.238], ["H", 0.1667, 0.6667, 0.2618], ["H", 0.3333, 0.0, 0.2618], ["H", 0.1667, 0.1667, 0.2618], ["H", 0.3333, 0.5, 0.2618], ["H", 0.5, 0.8333, 0.2618], ["H", 0.5, 0.3333, 0.2618], ["H", 0.6667, 0.6667, 0.2618], ["H", 0.8333, 0.0, 0.2618], ["H", 0.6667, 0.1667, 0.2618], ["H", 0.8333, 0.5, 0.2618], ["H", 0.0, 0.8333, 0.2618], ["H", 0.0, 0.3333, 0.2618], ["Zr", 0.4902, 0.16, 0.9358], ["O", 0.5079, 0.4936, 0.9648], ["O", 0.1623, 0.496, 0.9101], ["O", 0.71, 0.3242, 0.8046], ["Sm", 0.1397, 0.4792, 0.7477], ["O", 0.5841, 0.6231, 0.8089], ["O", 0.707, 0.8262, 0.9666], ["Sm", 0.8157, 0.7872, 0.6773], ["O", 0.6553, 0.8308, 0.7561], ["O", 0.5896, 0.6178, 0.7052], ["Sm", 0.142, 0.4421, 0.8627], ["O", 0.4972, 0.0148, 0.6462], ["O", 0.9899, 0.7575, 0.8038], ["O", 0.1865, 0.3646, 0.6445], ["Sm", 0.0067, 0.7625, 0.7486], ["O", 0.4427, 0.9132, 0.8046], ["O", 0.5669, 0.6427, 0.912], ["Sm", 0.435, 0.9182, 0.8639], ["O", 0.9771, 0.7062, 0.7001], ["O", 0.3442, 0.6757, 0.8486], ["O", 0.4953, 0.1573, 0.8538], ["Sm", 0.7234, 0.3459, 0.8645], ["O", 0.8736, 0.2642, 0.8582], ["O", 0.7472, 0.5825, 0.8584], ["O", 0.3587, 0.422, 0.8555], ["O", 0.2865, 0.1723, 0.8114], ["O", 0.6811, 0.3377, 0.6441], ["O", 0.2035, 0.8602, 0.8532], ["O", 0.644, 0.3228, 0.9651], ["O", 0.8393, 0.0392, 0.7993], ["Sm", 0.3657, 0.548, 0.6792], ["O", 0.3827, 0.5912, 0.76], ["O", 0.8477, 0.1668, 0.6474], ["O", 0.9738, 0.9204, 0.8543], ["O", 0.1883, 0.7178, 0.7591], ["Sm", 0.6686, 0.2706, 0.7461], ["O", 0.8806, 0.0109, 0.6992], ["O", 0.3335, 0.6739, 0.6441], ["O", 0.8265, 0.6403, 0.6448], ["Sm", 0.0824, 0.1666, 0.6696], ["Sm", 0.2776, 0.1948, 0.8688], ["Sm", 0.6143, 0.8477, 0.8059], ["Sm", 0.2052, 0.7347, 0.6755], ["O", 0.6617, 0.3456, 0.7038], ["Zr", 0.5775, 0.6071, 0.7485], ["O", 0.6427, 0.8901, 0.856], ["O", 0.3494, 0.6789, 0.9605], ["O", 0.7711, 0.6115, 0.7574], ["Sm", 0.4444, 0.8675, 0.7451], ["O", 0.4237, 0.0833, 0.7533], ["O", 0.1102, 0.2224, 0.8961], ["O", 0.4809, 0.3862, 0.7665], ["Sm", 0.8633, 0.4809, 0.6755], ["O", 0.1424, 0.483, 0.8041], ["O", 0.8176, 0.9994, 0.915], ["O", 0.1733, 0.3408, 0.9647], ["O", 0.9772, 0.7178, 0.9068], ["Sm", 0.3412, 0.4468, 0.9295], ["O", 0.4278, 0.2957, 0.9097], ["Sm", 0.4696, 0.1404, 0.8042], ["O", 0.3451, 0.1636, 0.964], ["Zr", 0.9875, 0.7376, 0.863], ["Sm", 0.5898, 0.8926, 0.9375], ["O", 0.1618, 0.8477, 0.643], ["O", 0.4232, 0.8034, 0.6994], ["O", 0.7932, 0.1343, 0.9656], ["Sm", 0.9141, 0.8678, 0.9379], ["Sm", 0.6516, 0.0042, 0.6764], ["O", 0.4435, 0.9728, 0.9108], ["Sm", 0.1419, 0.6695, 0.9363], ["O", 0.0144, 0.0476, 0.9661], ["Sm", 0.0467, 0.0186, 0.8066], ["Sm", 0.8842, 0.0623, 0.8685], ["Sm", 0.28, 0.193, 0.7444], ["Sm", 0.7602, 0.5623, 0.806], ["O", 0.0283, 0.5258, 0.6436], ["O", 0.5014, 0.0114, 0.9654], ["O", 0.1492, 0.8459, 0.9633], ["Sm", 0.4867, 0.3055, 0.6699], ["O", 0.1408, 0.2708, 0.7667], ["O", 0.0523, 0.9863, 0.7549], ["O", 0.2945, 0.1532, 0.6454], ["O", 0.0843, 0.2239, 0.8337], ["O", 0.9915, 0.4783, 0.9624], ["Sm", 0.5565, 0.6404, 0.8635], ["Sm", 0.1928, 0.7113, 0.8123], ["O", 0.976, 0.9656, 0.6443], ["O", 0.9937, 0.5594, 0.8467], ["Sm", 0.3204, 0.4117, 0.8026], ["O", 0.4964, 0.4946, 0.6459], ["O", 0.8955, 0.3059, 0.7562], ["Sm", 0.8618, 0.0639, 0.7456], ["O", 0.8342, 0.6589, 0.9645], ["O", 0.6852, 0.3038, 0.9112], ["Sm", 0.9771, 0.2523, 0.9361], ["O", 0.1434, 0.5091, 0.6996], ["Sm", 0.9241, 0.2836, 0.807], ["O", 0.293, 0.292, 0.7005], ["O", 0.6638, 0.8315, 0.6474], ["O", 0.6598, 0.0682, 0.7278], ["Sm", 0.6783, 0.5029, 0.9319]]}, "definitions": "The barrier for holes is the channel's valence edge less the insulator's, and that for electrons is the insulator's conduction edge less the channel's. By our own rule, the glass's valence edge passes over one filled level for every 20 anions, which in oxides usually puts it 0.2 to 0.7 eV under the highest, and with nitrogen can put it further. Its conduction edge passes over up to as many empty levels that are spread over fewer than ten atoms.", "notes_on_the_results": {"caveats": ["Half or more of this design's stacks partly crystallised, so its mean barriers aren't those of a wholly amorphous insulator."]}, "run_times": ["r²SCAN and HSE06 on the channel's crystal in our DFT code (8 atoms): 8 s on 16 vCPUs (Intel Xeon).", "melt, quench and vibrations of the glass with PET-MAD, 6 runs (97 atoms): 1,424 to 1,512 s each on 4 vCPUs (AMD EPYC).", "r²SCAN relaxation of the glass in our DFT code, 6 runs (97 atoms): 124 to 376 s each on 16 vCPUs (AMD EPYC, Intel Xeon).", "levels of the glass in our DFT code, once with HSE06 and twice with dielectric-dependent PBE0, 6 runs (97 atoms): 243 to 1,049 s each on 16 vCPUs (AMD EPYC, Intel Xeon).", "melt and quench of the insulator on the channel with PET-MAD, 10 runs (269 atoms): 1,135 to 3,112 s each on 16 vCPUs (AMD EPYC).", "r²SCAN relaxation of the stack in our DFT code, 10 runs (365 atoms): 235 to 446 s each on 16 vCPUs (AMD EPYC)."]}